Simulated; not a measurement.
{"formula": "Ni2GaSbO6", "space_group": "R3", "property": "phonon spectrum", "method": {"name": "harmonic phonons by finite displacements in r²SCAN+U", "program": "The DFT code for the forces and phonopy 4.13 for the interpolation, with our own scripts for the force constants and sums", "known_error": "In our tests of r²SCAN on magnetic insulators, mostly with a U, the highest optical frequency at Γ, without any longitudinal shift, was typically 1% from the measured one and at worst 35% (17 crystals), and the entropy, which lacks the spins' part, up to 22% too low (4)."}, "notes": ["The force constants are from frozen waves at 4 distinct wavevectors, on a superlattice that is at least 10 Å across.", "The LO–TO splitting is from Born charges and ε∞ found by perturbation theory with PBEsol+U, on the crystal as relaxed in PBEsol+U, with a U of 6.2 eV on Ni, so the longitudinal modes and the highest frequency are less sure than the rest.", "The sums over the modes are given whether or not the crystal survives to each temperature, and leave out anharmonicity, thermal expansion and the spins' part.", "The forces are those of its calculated ferrimagnetic order at 0 K.", "An instability between the calculated wavevectors could be missed, as could a weak one to a uniform strain.", "The Debye temperature is that of a Debye spectrum with the same mean frequency, and can lie far from the usual one, which rests on the sound waves.", "The dispersion's lines are in the reciprocal axes of the conventional cell, and run from Γ up to the wave that doubles the primitive cell. A point with * is interpolated, which is least sure for the lowest branches, and can make a real mode imaginary. At ζ = 0 the longitudinal modes have their shift for that direction.", "Wavevectors q are in the reciprocal axes of the conventional cell.", "The values leave out spin–orbit coupling.", "The remaining notes are on the crystal's structure and ground state.", "In our tests on oxides of divalent Mn or Ni, the gap in r²SCAN with a U was mostly too narrow, by up to 1.8 eV.", "r²SCAN+U can choose the wrong magnetic order, or give one to a crystal that really has none."], "values": {"has_imaginary_modes": false, "highest_frequency_cm-1": 716, "optical_frequencies_at_gamma_cm-1": [177, 215, 217, 217, 233, 233, 277, 277, 292, 317, 317, 347, 354, 354, 427, 427, 428, 456, 484, 484, 547, 551, 551, 610, 657, 657, 705], "frequencies_at_zone_boundary_cm-1": {"q = (0, 0, 3/2)": [117, 117, 150, 150, 176, 183, 221, 258, 260, 260, 275, 275, 340, 340, 357, 357, 394, 415, 442, 442, 466, 466, 533, 547, 597, 597, 623, 623, 687, 716], "q = (1/2, 0, 1/2)": [121, 130, 139, 153, 180, 183, 239, 240, 251, 262, 274, 285, 304, 319, 343, 358, 397, 415, 432, 448, 475, 489, 497, 544, 580, 592, 610, 648, 696, 712], "q = (0, 1/2, 1)": [122, 136, 157, 162, 174, 190, 204, 213, 238, 242, 286, 308, 321, 342, 360, 368, 379, 394, 434, 462, 480, 487, 500, 545, 574, 617, 625, 651, 681, 694]}, "dispersion_cm-1": {"(ζ, 0, 0)": {"ζ = 0": [0, 0, 0, 177, 215, 217, 221, 233, 236, 277, 279, 292, 317, 318, 347, 354, 373, 427, 428, 455, 456, 484, 538, 547, 551, 591, 610, 657, 703, 705], "ζ = 3/4*": [106, 113, 158, 171, 175, 185, 213, 226, 245, 271, 280, 292, 327, 334, 350, 362, 388, 404, 439, 458, 469, 483, 514, 544, 582, 592, 625, 642, 689, 708], "ζ = 3/2": [122, 136, 157, 162, 174, 190, 204, 213, 238, 242, 286, 308, 321, 342, 360, 368, 379, 394, 434, 462, 480, 487, 500, 545, 574, 617, 625, 651, 681, 694]}, "(ζ, ζ, 0)": {"ζ = 0": [0, 0, 0, 177, 215, 217, 221, 233, 236, 277, 279, 292, 317, 318, 347, 354, 373, 427, 428, 455, 456, 484, 538, 547, 551, 591, 610, 657, 703, 705], "ζ = 1/3*": [131, 140, 146, 154, 170, 184, 201, 224, 255, 270, 278, 291, 316, 326, 351, 370, 383, 409, 434, 452, 476, 486, 496, 542, 587, 601, 616, 651, 690, 703], "ζ = 1/2": [122, 136, 157, 162, 174, 190, 204, 213, 238, 242, 286, 308, 321, 342, 360, 368, 379, 394, 434, 462, 480, 487, 500, 545, 574, 617, 625, 651, 681, 694]}, "(0, 0, ζ)": {"ζ = 0": [0, 0, 0, 178, 217, 217, 225, 233, 233, 277, 277, 317, 317, 319, 354, 354, 389, 427, 427, 429, 484, 484, 512, 551, 551, 551, 657, 657, 688, 705], "ζ = 3/4*": [70, 71, 122, 178, 184, 187, 216, 246, 248, 278, 283, 296, 325, 326, 356, 360, 390, 424, 432, 433, 477, 479, 522, 550, 565, 570, 645, 646, 687, 711], "ζ = 3/2": [117, 117, 150, 150, 176, 183, 221, 258, 260, 260, 275, 275, 340, 340, 357, 357, 394, 415, 442, 442, 466, 466, 533, 547, 597, 597, 623, 623, 687, 716]}}, "density_of_states": {"bin_width_cm-1": 40, "percent_of_modes": [0, 1, 3, 7, 9, 7, 7, 8, 8, 7, 6, 7, 6, 4, 6, 5, 3, 7]}, "mean_frequency_cm-1": 377, "mean_frequency_by_element_cm-1": {"Ni": 237, "Ga": 220, "Sb": 240, "O": 473}, "debye_temperature_of_the_mean_frequency_K": 724, "widest_gap_cm-1": 24, "branch_groups": [{"branches": 28, "range_cm-1": [0, 657], "kinetic_energy_percent": {"O": 57, "Ni": 21, "Ga": 11, "Sb": 11}}, {"branches": 2, "range_cm-1": [681, 716], "kinetic_energy_percent": {"O": 95}}], "zero_point_energy_meV_per_atom": 70.2, "vibrational_free_energy_meV_per_atom": {"50 K": 70, "100 K": 69, "200 K": 62, "298 K": 49, "600 K": -29, "1000 K": -187}, "vibrational_entropy_J_per_K_mol_atoms": {"50 K": 0.6, "100 K": 3.1, "200 K": 10.2, "298 K": 16.8, "600 K": 31.6, "1000 K": 43.8}, "isochoric_heat_capacity_J_per_K_mol_atoms": {"50 K": 1.6, "100 K": 6.3, "200 K": 14.3, "298 K": 18.7, "600 K": 23.0, "1000 K": 24.2}, "isochoric_specific_heat_at_298_K_J_per_g_K": 0.462, "mean_on_site_force_constant_N_per_m": {"Ni": 221, "Ga": 238, "Sb": 556, "O": 231}, "rms_displacement_along_one_axis_at_298_K_Å": {"Ni": 0.062, "Ga": 0.061, "Sb": 0.051, "O": 0.067}, "rms_displacement_along_one_axis_at_0_K_Å": {"Ni": 0.037, "Ga": 0.036, "Sb": 0.028, "O": 0.051}, "rms_displacement_by_axis_at_298_K_Å": {"Ni": {"c": 0.064, "perpendicular to c": 0.06}, "Ga": {"c": 0.064, "perpendicular to c": 0.06}, "Sb": {"c": 0.052, "perpendicular to c": 0.05}, "O": {"c": 0.071, "perpendicular to c": 0.066}}}, "structure": {"cell": {"a": 5.109, "c": 13.673}, "sites": [["Ni", "3a", 0, 0, 0], ["Ni", "3a", 0, 0, 0.4968], ["Ga", "3a", 0, 0, 0.2068], ["Sb", "3a", 0, 0, 0.7008], ["O", "9b", 0.0399, 0.6829, 0.2695], ["O", "9b", 0.0403, 0.3559, 0.7695]], "relaxed_in": "r²SCAN+U (U = 2.4 eV on Ni)", "starting_structure": "a calculated one from the Alexandria database"}, "ground_state": {"method": "r²SCAN+U", "program": "dft", "energy_above_hull_meV_per_atom": 34, "magnetic_order": "ferrimagnetic"}, "notes_on_the_results": {"notes": ["The optical frequencies at Γ are without the shift of the longitudinal modes, which takes none above the highest.", "The zone's boundary is listed only where a wave doubles the cell. The softest mode there has 44% of its kinetic energy on Sb, 29% on Ni and 19% on O, and moves the atoms mostly perpendicular to c. Ni moves furthest.", "The remaining notes are on the crystal's structure and ground state.", "Its opposed Ni moments are equal, as in an antiferromagnet, and it counts as ferrimagnetic only because no symmetry relates their sites."]}, "run_times": {"this_property": ["r²SCAN+U single point (10 atoms, 6×6×6 k-mesh, spin-polarised): 28 s on 4 vCPUs (AMD EPYC).", "r²SCAN+U single point, 92 runs (spin-polarised): from 12 s (10 atoms, 6×6×6 k-mesh) to 36 s (20 atoms, 108 k-points) on 16 vCPUs (AMD EPYC), summing to 39 min.", "PBEsol+U single point, 2 runs (10 atoms, spin-polarised): 9 s (98 k-points) and 25 s (432 k-points) on 4 vCPUs (AMD EPYC).", "PBEsol+U relaxation (10 atoms, 98 k-points, spin-polarised, 6 steps): 14 s on 4 vCPUs (AMD EPYC).", "PBEsol+U single point with band energies (10 atoms, 432 k-points, bands at 92 k-points, spin-polarised): 10 s on 16 vCPUs (AMD EPYC).", "PBEsol+U single point with band energies, 2 runs (10 atoms, 432 k-points, spin-polarised): 22 s (bands at 7 k-points) and 25 s (bands at 25 k-points) on 4 vCPUs (AMD EPYC).", "PBEsol+U DFPT permittivity and Born charges with their ground state (10 atoms, 162 k-points, further k-points of its own for the field's response, spin-polarised): 32 s on 16 vCPUs (AMD EPYC).", "phonopy, phonon spectrum and thermal properties from given force constants (10 atoms): 4 s on 4 vCPUs (AMD EPYC).", "phonopy, phonon density of states from given force constants (10 atoms): 3 s on 4 vCPUs (AMD EPYC).", "phonopy, phonon dispersion from given force constants (10 atoms): 1 s on 4 vCPUs (AMD EPYC).", "Together these used 11 vCPU-hours."]}}